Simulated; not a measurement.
{"formula": "AgAl2", "space_group": "P4/nmm", "property": "electric field gradients and quadrupole couplings", "method": {"name": "r²SCAN", "program": "dft", "known_error": "In our tests on 74 crystals, 83 quadrupole couplings of various elements lay typically 10% from the measured ones, and within 25% four times in five, though small ones can be far off."}, "notes": ["The gradients are for atoms at rest. Vzz is the tensor's principal value of largest size. A coupling is the size of eQVzz/h, for the isotope's tabulated quadrupole moment Q (Stone, IAEA, INDC(NDS)-0833, 2021). A site's number counts its element's sites in the structure's order."], "caution": "Some of these results are doubtful; see the notes after them.", "structure": {"origin_choice": 2, "cell": {"a": 2.849, "c": 12.027}, "sites": [["Ag", "2c", 0.25, 0.25, 0.0914], ["Al", "2c", 0.25, 0.25, 0.4166], ["Al", "2c", 0.25, 0.25, 0.7478]], "relaxed_in": "r²SCAN", "starting_structure": "a calculated one from the Alexandria database"}, "values": {"sites": {"Ag": {"Vzz_1e21_V_per_m2": null}, "Al1": {"Vzz_1e21_V_per_m2": 0.01}, "Al2": {"Vzz_1e21_V_per_m2": -0.39, "asymmetry": 0.0, "Vzz_axis": "along c", "isotope": "27Al", "quadrupole_coupling_size_MHz": 1.38, "highest_NQR_line_MHz": 0.413}}}, "ground_state": {"method": "r²SCAN", "program": "dft", "energy_above_hull_meV_per_atom": 10, "magnetic_order": "none"}, "notes_on_the_results": {"notes": ["In 10²¹ V/m², Vzz comes out as +0.15 (asymmetry 0.00) at Ag. That isn't given as a value, since it changes much with the k-points.", "At Al1, a coarser mesh of k-points changes the gradient by 464%.", "At Al2, a coarser mesh of k-points changes the gradient by 9%.", "By Löwdin's projections, Al1's p orbital along the axis of Vzz holds 0.67 electrons, and the two across it 0.68 each on average; Al2's p orbital along the axis of Vzz holds 0.88 electrons, and the two across it 0.74 each on average. These counts move charge from anions to cations, so they compare only between sites with like neighbours, and to about 0.03 electron. In our tests an imbalance of under 0.2 electron followed the gradient poorly.", "At Al1 the asymmetry comes out as 0.00, with Vzz along c, and 27Al's coupling and highest NQR line as 0.024 and 0.007 MHz. Only Vzz is given as a value, and it shows only that the gradient is near zero, since in a metal so small a one may be mostly the k-mesh's noise.", "The remaining notes are on the crystal's structure and ground state.", "Another structure of this formula, one from Alexandria in space group P-3m1, lies 7 meV per atom below the crystal."]}, "run_times": {"this_property": ["r²SCAN single point with electric field gradients (6 atoms, 4,000 k-points): 8 s on 16 vCPUs (Intel Xeon).", "r²SCAN single point with electric field gradients (6 atoms, 1,936 k-points): 19 s on 4 vCPUs (Intel Xeon).", "r²SCAN single point (6 atoms, 864 k-points): 11 s on 4 vCPUs (Intel Xeon).", "Together these used 4.1 vCPU-minutes."]}}